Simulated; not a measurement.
{"title": "HCl turning OH into H₂O, with H₂O as the proton's relay, on amorphous InGaZnO₄ with 6.9 OH per nm², with its Cl going to In", "sort": "an anion's removal by an acid", "process": "chemical etching, by neutral molecules or atoms in a vacuum, with no ions, light or solvent", "equation": "*In + *OH + HCl(g) + H₂O(g) → *In–Cl + H₂O(g) + H₂O(g)", "notation": "A star marks an atom that is bound to the rest of the solid, a dot a dangling bond, and (g) one molecule or atom in the gas.", "surface": "amorphous InGaZnO₄ with 6.9 OH per nm².", "molecules": ["HCl, hydrogen chloride", "H₂O, water"], "series": [{"series": "A molecule parts over two of the surface's atoms (the proton's relay: H₂O; the surface: amorphous InGaZnO₄ with 6.9 OH per nm²; the atoms to which its halves are drawn: In and OH)", "what_changes": "the etchant", "here": "HCl"}, {"series": "A molecule parts over two of the surface's atoms (the etchant: HCl; the surface: amorphous InGaZnO₄ with 6.9 OH per nm²; the atoms to which its halves are drawn: In and OH)", "what_changes": "the proton's relay", "here": "H₂O"}, {"series": "A molecule parts over two of the surface's atoms (the etchant: HCl; the proton's relay: H₂O; the atoms to which its halves are drawn: a cation and OH)", "what_changes": "the surface and its site", "here": "amorphous InGaZnO₄ with 6.9 OH per nm²; In and OH"}], "method": {"slab": "The slab was cut from a glass that the learned potential PET-MAD-S 1.6 quenched from the melt, and that r²SCAN+rVV10 relaxed to zero stress. Its lower part is held, and carries three split water molecules. That potential placed the water, and annealed the slab, and r²SCAN+rVV10 then chose among several forms. For this record DFT relaxed all but the 49 held atoms of the slab's 105 (Ga₁₂In₁₂Zn₁₂H₁₄O₅₅), in a periodic cell of 10.83 by 10.76 Å at 88° (1.16 nm²) that is 27.5 Å high.", "dft": "Plane-wave PAW DFT, with a cutoff of 540 eV (around which the plane waves fade out), the Γ point alone, Gaussian smearing of 0.01 eV and a dipole correction. Each gas is one molecule in a box, at the same cutoff. Structures were converged on r²SCAN+rVV10's own forces, to 0.03 eV/Å unless a doubt says otherwise, by our optimiser, in which a learned potential only chooses the next point. Each energy is then a single point with a search for lower electronic states, magnetic ones included. The values in HSE06-D3(BJ), rev-vdW-DF2, RPBE and ωB97M-V are such single points on r²SCAN+rVV10's structures, and not those methods' own minima or saddles. RPBE has no dispersion term, so can put a state that dispersion binds, as it does a large adsorbed molecule, far too high.", "search": "Paths were searched with the potential PET-MAD (PET-MAD-S 1.6, learned from r²SCAN without spin), with D3(BJ) added. From 3 choices of reacting atoms it relaxed 176 poses with the bonds half made, tried to climb from 28 of them to saddles, and drove the bonds from 16 other starts, and found 13 paths, repeats included. 2 of the lowest paths were then tried in DFT. A lower path, or another reaction altogether, may exist. Any barrier between the gas and the path's start wasn't searched for in DFT. Beside those counts, a second search from 40 new starts, with another learned potential, offered DFT two further paths. The lowest product was also sought by a second search, from new starts. DFT also relaxed an adsorbed form that an earlier search had met on this surface, for this step or another. That gave the adsorbed complex.", "zero_point_terms": "They are harmonic, from the vibrations of 19 atoms at and around the reacting bonds, with all the others held.", "warnings": "The optimiser's points go through the program's interface for dynamics, which can warn of a trajectory's energy whenever the search jumps to an unrelated structure. A real change of electronic state at a given structure shows against its single point, and is then listed as a doubt."}, "known_errors": ["This sort of step hasn't been checked against measurements. Where 17 saddles from the same search were set against experiments, mostly for small molecules on silicon and metals, r²SCAN+rVV10's energy from the gas was off by 0.38 eV on average (70% of their mean size), and too low in 16.", "In a random 44 steps with a whole barrier, a harder search from another seed moved that by a mean 0.04 eV (3%), and lowered no highest saddle by over 0.05 eV, but in two it found only a barrier 0.3 or 0.5 eV (5 or 48%) higher. Of eight with a partial or stray path, it lowered one by 1.05 eV (75% of those barriers' mean). Of 11 with no barrier, it gave a saddle in one. ", "Energies are electronic ones, extrapolated to no smearing, with no zero-point, thermal or entropy terms and no spin–orbit coupling. They hold for this slab and coverage, and the slab's size wasn't varied for this case."], "doubts": ["This is one patch of 1.2 nm² of one glass, whose sites differ from each other and from other patches'.", "Some of these results are doubtful; see the notes after them."], "reacting_bonds": {"mechanism_searched": "The molecule's Cl goes to In. Its H goes to OH, which leaves as H₂O. The proton goes by way of H₂O, which takes it and gives up one of its own.", "site_and_mechanism": "over two bonded atoms", "bonds_to_form": ["In63–Cl106", "O108–H107", "O100–H109"], "bonds_to_break": ["Cl106–H107", "O108–H109"], "bonds_free_to_break_or_stay": ["O100–In63", "O100–Zn75"]}, "outcome": "No barrier was found along this path. DFT followed it downhill to the reacted state. It starts 0.42 eV below the reactants apart, with the gas's nearest atom 2.5 Å from one of the surface's. That took a rough scan of the bonds' lengths out of a shallow minimum, which rose by no more than 0.05 eV. The gas can also stay whole, as the adsorbed complex, and the barrier from that is unknown. The step's largest rise is from the path's end to the products apart.", "values": [{"quantity": "barrier from the path's start to its end, for a later part of the step", "definition": "No saddle was found, in r²SCAN+rVV10. The other methods didn't test that.", "eV": {"r²SCAN+rVV10": 0.0}}, {"quantity": "largest rise", "definition": "Each method's own largest rise from one state to a later one, between the reactants and the products, among the states that it calculated. In r²SCAN+rVV10 it's from the path's end to the products apart.", "eV": {"HSE06-D3(BJ)": 1.03, "rev-vdW-DF2": 1.03, "RPBE": 0.51, "ωB97M-V": 0.94}, "zero_point_term_to_add_eV": {"r²SCAN+rVV10": -0.23}}, {"quantity": "adsorption energy", "definition": "The energy of the adsorbed complex less that of the reactants apart. It's negative where the gas binds, before it reacts. Only places near the reacting sites were searched.", "eV": {"r²SCAN+rVV10": -1.23, "HSE06-D3(BJ)": -1.17, "rev-vdW-DF2": -1.05, "RPBE": -0.37, "ωB97M-V": -1.09}, "agreement": "The slab's 4 methods with dispersion agree on the sign, and span 0.18 eV, or 15% of r²SCAN+rVV10's value. RPBE, without dispersion, has the same sign as r²SCAN+rVV10.", "zero_point_term_to_add_eV": {"r²SCAN+rVV10": 0.13}}, {"quantity": "reaction energy", "definition": "The energy of the products apart less that of the reactants apart. It's negative where the step releases energy. The surface after was relaxed from this path's end, and may not be in its lowest form.", "eV": {"r²SCAN+rVV10": -1.05, "HSE06-D3(BJ)": -1.17, "rev-vdW-DF2": -0.97, "RPBE": -0.91, "ωB97M-V": -1.08}, "agreement": "The slab's 4 methods with dispersion agree on the sign, and span 0.20 eV, or 19% of r²SCAN+rVV10's value. RPBE, without dispersion, has the same sign as r²SCAN+rVV10.", "zero_point_term_to_add_eV": {"r²SCAN+rVV10": 0.05}}, {"quantity": "reaction energy before anything leaves", "definition": "The energy of the path's end less that of the reactants apart.", "eV": {"r²SCAN+rVV10": -2.17, "HSE06-D3(BJ)": -2.2, "rev-vdW-DF2": -2.0, "RPBE": -1.42, "ωB97M-V": -2.02}, "agreement": "The slab's 4 methods with dispersion agree on the sign, and span 0.20 eV, or 9% of r²SCAN+rVV10's value. RPBE, without dispersion, has the same sign as r²SCAN+rVV10.", "zero_point_term_to_add_eV": {"r²SCAN+rVV10": 0.28}}, {"quantity": "desorption energy of what leaves", "definition": "The energy of the products apart less that of the path's end. It includes the surface's relaxation afterwards, and no barrier to it was searched for.", "eV": {"HSE06-D3(BJ)": 1.03, "rev-vdW-DF2": 1.03, "RPBE": 0.51, "ωB97M-V": 0.94}, "zero_point_term_to_add_eV": {"r²SCAN+rVV10": -0.23}}], "notes": ["A separate search over sites and conformers found no product of this equation alone that lies more than 0.05 eV below this path's.", "DFT's first path had no barrier, and ended on the surface, before anything left, at -2.44 eV from the reactants apart in r²SCAN+rVV10. It then tried the proposed paths whose products the potential put lower. This record gives the second path. The first's reaction energy, with any further reactions, is -0.89 eV."], "states": {"about": "All of these are r²SCAN+rVV10's, unless a key names another method. An atom's number is its place in the cell, and a bonded neighbour is any atom within about 1.3 times the sum of the covalent radii, which at a saddle can be a mere contact. Energies count from the surface before the step, with any arriving gas far away. Stiff vibrations are the harmonic ones above 1300 cm⁻¹, of the atoms around the reacting bonds alone. A slab's gap and edges are those of the whole thin slab at its k-points, surface states and underside included, so they aren't the material's own. Where a molecule has no bound empty level, its LUMO is a state of its box. The dipole is the whole cell's, and is positive where its positive end is on top.", "in_order": [{"state": "the surface before the step", "is": "a minimum", "lengths_Å": {"O100–In63": 2.1, "O100–Zn75": 2.16}, "stiff_vibrations_per_cm": [3724, 3796, 3802, 3837], "bonded_neighbours_Å": {"In63": "O68 2.05, O100 2.10, O82 2.11, O76 2.21, O72 2.23", "Zn75": "O68 1.94, O61 1.98, O80 2.06, O100 2.16, O49 2.19", "O100": "H101 0.97, In63 2.10, Zn75 2.16"}, "bader_charges_e": {"In63": 1.98, "Zn75": 1.35, "O100": -1.25}, "gap_eV": {"r²SCAN+rVV10": 1.91, "HSE06-D3(BJ)": 3.06}, "band_edges_from_the_vacuum_eV": {"r²SCAN+rVV10": {"highest_filled": -5.87, "lowest_empty": -3.96}, "HSE06-D3(BJ)": {"highest_filled": -6.7, "lowest_empty": -3.64}}, "dipole_e_Å": -0.32}, {"state": "the first arriving gas", "is": "a molecule of HCl", "lengths_Å": {"Cl106–H107": 1.28}, "stiff_vibrations_per_cm": [2974], "bonded_neighbours_Å": {"Cl106": "H107 1.28", "H107": "Cl106 1.28"}, "bader_charges_e": {"Cl106": -0.29, "H107": 0.29}, "homo_lumo_gap_eV": {"r²SCAN+rVV10": 7.77, "HSE06-D3(BJ)": 8.29}}, {"state": "the second arriving gas", "is": "a molecule of H₂O", "lengths_Å": {"O108–H109": 0.96}, "stiff_vibrations_per_cm": [1642, 3811, 3913], "bonded_neighbours_Å": {"O108": "H109 0.96, H110 0.96", "H109": "O108 0.96"}, "bader_charges_e": {"O108": -1.13, "H109": 0.57}, "homo_lumo_gap_eV": {"r²SCAN+rVV10": 7.22, "HSE06-D3(BJ)": 7.97}}, {"state": "the adsorbed complex", "is": "a minimum off the path, the lowest that was found with the gas whole, which may lie at another site", "energy_eV": -1.23, "lengths_Å": {"O108–H107": 1.81, "Cl106–H107": 1.31, "O108–H109": 0.99, "O108–Zn73": 2.05, "H110–O100": 1.6}, "stiff_vibrations_per_cm": [1687, 2514, 2710, 3204, 3514, 3799, 3811, 3821], "bonded_neighbours_Å": {"Zn73": "O69 1.86, O94 1.95, O80 2.01, O108 2.05", "O100": "H101 0.96, In63 2.08", "Cl106": "H107 1.31", "H107": "Cl106 1.31", "O108": "H109 0.99, H110 1.02, Zn73 2.05", "H109": "O108 0.99", "H110": "O108 1.02"}, "bader_charges_e": {"Zn73": 1.33, "O100": -1.23, "Cl106": -0.41, "H107": 0.38, "O108": -1.27, "H109": 0.63, "H110": 0.66, "sum over the atoms from the gas": -0.01}, "gap_eV": {"r²SCAN+rVV10": 2.22, "HSE06-D3(BJ)": 3.34}, "dipole_e_Å": -0.47, "other_bonds_since_the_reactants": "Ga58–O67 and Zn73–O108 formed, and O67–Zn73 parted"}, {"state": "the path's start", "is": "no minimum, but the point from which DFT's free relaxation began, as the potential's search placed it", "energy_eV": -0.42, "lengths_Å": {"In63–Cl106": 6.65, "O108–H107": 1.67, "O100–H109": 2.47, "Cl106–H107": 1.33, "O108–H109": 0.97, "O100–In63": 2.05, "O100–Zn75": 3.68}}, {"state": "the path's end", "is": "a minimum", "energy_eV": -2.17, "lengths_Å": {"In63–Cl106": 2.6, "O108–H107": 0.96, "O100–H109": 0.97, "Cl106–H107": 3.3, "O108–H109": 4.48, "O100–In63": 2.36, "O100–Zn75": 3.83}, "bonded_neighbours_Å": {"In63": "O68 2.03, O82 2.10, O76 2.21, O72 2.33, O100 2.36, Cl106 2.60", "Zn75": "O68 1.87, O61 1.92, O80 2.03, O49 2.04", "O100": "H109 0.97, H101 0.99, In63 2.36", "Cl106": "In63 2.60", "H107": "O108 0.96", "O108": "H107 0.96, H110 0.99", "H109": "O100 0.97"}, "bader_charges_e": {"In63": 1.96, "Zn75": 1.32, "O100": -1.23, "Cl106": -0.73, "H107": 0.57, "O108": -1.21, "H109": 0.6}, "gap_eV": {"r²SCAN+rVV10": 2.21, "HSE06-D3(BJ)": 3.34}, "dipole_e_Å": -0.6, "other_bonds_since_the_reactants": "Ga51–O68 parted"}, {"state": "the surface after the step", "is": "a minimum", "lengths_Å": {"In63–Cl106": 2.44}, "stiff_vibrations_per_cm": [3776, 3806, 3834], "bonded_neighbours_Å": {"In63": "O68 2.04, O82 2.11, O76 2.18, O72 2.21, Cl106 2.44", "Zn75": "O68 1.90, O61 1.96, O80 2.00, O49 2.05", "Cl106": "In63 2.44"}, "bader_charges_e": {"In63": 1.93, "Zn75": 1.33, "Cl106": -0.68}, "gap_eV": {"r²SCAN+rVV10": 2.2, "HSE06-D3(BJ)": 3.33}, "band_edges_from_the_vacuum_eV": {"r²SCAN+rVV10": {"highest_filled": -6.49, "lowest_empty": -4.29}, "HSE06-D3(BJ)": {"highest_filled": -7.31, "lowest_empty": -3.98}}, "dipole_e_Å": -0.55}, {"state": "the first leaving gas", "is": "a molecule of H₂O", "lengths_Å": {"O100–H109": 0.96}, "stiff_vibrations_per_cm": [1642, 3811, 3913], "bonded_neighbours_Å": {"O100": "H109 0.96, H101 0.96", "H109": "O100 0.96"}, "bader_charges_e": {"O100": -1.14, "H109": 0.57}, "homo_lumo_gap_eV": {"r²SCAN+rVV10": 7.22, "HSE06-D3(BJ)": 7.97}}, {"state": "the second leaving gas", "is": "a molecule of H₂O", "lengths_Å": {"O108–H107": 0.96}, "stiff_vibrations_per_cm": [1642, 3811, 3913], "bonded_neighbours_Å": {"H107": "O108 0.96", "O108": "H110 0.96, H107 0.96"}, "bader_charges_e": {"H107": 0.57, "O108": -1.14}, "homo_lumo_gap_eV": {"r²SCAN+rVV10": 7.22, "HSE06-D3(BJ)": 7.97}}]}, "structures": {"about": "Positions in Å of the reacting groups and the atoms that hold them, with the vacuum along +z. The minima and saddles are r²SCAN+rVV10's. The slab is periodic in its plane, so two bonded atoms may be printed a cell apart.", "the path's start": "O49 2.67 -0.59 13.31; O61 2.57 -2.03 15.73; In63 1.63 2.67 16.33; O68 1.53 1.30 14.80; O72 1.01 4.06 14.59; Zn75 1.51 -0.57 14.98; O76 3.72 3.31 16.30; O80 -0.40 -1.15 14.81; O82 0.98 4.47 17.20; O100 1.58 1.50 18.02; H101 0.88 0.84 17.92; Cl106 5.34 -0.79 20.64; H107 4.11 -0.32 20.85; O108 2.56 0.28 21.05; H109 2.29 0.80 20.28; H110 2.47 0.85 21.82", "the path's end": "O49 2.68 -0.59 13.33; O61 2.45 -2.15 15.66; In63 1.78 2.63 16.31; O68 1.46 1.27 14.85; O72 1.05 4.02 14.59; Zn75 1.53 -0.59 15.00; O76 3.74 3.64 16.24; O80 -0.41 -1.17 14.82; O82 1.00 4.36 17.21; O100 0.43 1.59 17.95; H101 -0.18 0.87 17.70; Cl106 3.31 1.01 17.65; H107 3.21 -2.11 18.74; O108 3.58 -2.61 18.01; H109 1.16 1.14 18.41; H110 4.42 -2.14 17.77"}, "notes_on_the_results": {"doubts": ["By the adsorbed complex, Ga58–O67 formed too. The equation doesn't show that, and the energies include it.", "By the path's start O100 has already moved by over 1 Å, with Zn75–O100 parted. No saddle was located for that, and one may lie higher."]}, "run_times": ["search for the step's paths with the learned potential PET-MAD and D3(BJ) (110 atoms): 5,104 s on 16 vCPUs (AMD EPYC).", "starts for a second search with the learned potential PET-MAD and D3(BJ) (110 atoms): 531 s on 8 vCPUs (AMD EPYC).", "searches for saddles and their ends with a learned potential, and not DFT (110 atoms): 172 s on one shared H100.", "single points on a second search's paths with the learned potential PET-MAD and D3(BJ) (110 atoms): 366 s on 4 vCPUs (AMD EPYC).", "r²SCAN+rVV10 relaxation, with the learned potential PET-MAD choosing the steps, 14 runs (104 to 110 atoms): 43 to 130 s each on 16 vCPUs (AMD EPYC, AMD EPYC 9755, Intel Xeon, Intel Xeon 6975P-C).", "r²SCAN+rVV10 single point, with a search for lower electronic states, 18 runs (104 to 110 atoms): 47 to 155 s each on 16 vCPUs (AMD EPYC, AMD EPYC 9755, Intel Xeon, Intel Xeon 6975P-C).", "r²SCAN+rVV10 relaxation of a molecule in the DFT code, with the learned potential PET-MAD choosing the steps, 6 runs (2 to 3 atoms): 9 to 35 s each on 8 vCPUs (AMD EPYC).", "r²SCAN+rVV10 single point of a molecule in the DFT code, with a search for lower electronic states, 6 runs (2 to 3 atoms): 13 to 29 s each on 8 vCPUs (AMD EPYC).", "r²SCAN+rVV10 search for saddles and their ends in the DFT code, with the learned potential PET-MAD choosing the steps, 2 runs (110 atoms): 639 to 1,938 s each on 16 vCPUs (AMD EPYC, Intel Xeon).", "search for the lowest product with the learned potential PET-MAD and D3(BJ), 2 runs (107 to 110 atoms): 361 to 455 s each on 16 vCPUs (AMD EPYC).", "first guesses at the step's saddles with the learned potential PET-MAD and D3(BJ) (107 atoms): 260 s on 16 vCPUs (Intel Xeon).", "relaxations with a learned potential, and not DFT (104 atoms): 31 s on one shared H100.", "checks of the proposed structures with the learned potential PET-MAD and D3(BJ) (107 atoms): 55 s on 8 vCPUs (AMD EPYC).", "relaxations with the learned potential PET-MAD and D3(BJ) (104 atoms): 64 s on 8 vCPUs (AMD EPYC).", "rev-vdW-DF2 single point, with a search for lower electronic states, 2 runs (104 to 105 atoms): 46 to 63 s each on 16 vCPUs (AMD EPYC).", "RPBE single point, with a search for lower electronic states, 2 runs (104 to 105 atoms): 38 to 43 s each on 16 vCPUs (AMD EPYC).", "HSE06-D3(BJ) single point, with a search for lower electronic states, 2 runs (104 to 105 atoms): 13 to 20 s each on one H200.", "ωB97M-V single point, with a search for lower electronic states, 2 runs (104 to 105 atoms): 21 to 23 s each on one H200.", "rev-vdW-DF2 single point of a molecule in the DFT code, with a search for lower electronic states, 6 runs (2 to 3 atoms): 9 to 25 s each on 8 vCPUs (AMD EPYC, Intel Xeon).", "RPBE single point of a molecule in the DFT code, with a search for lower electronic states, 6 runs (2 to 3 atoms): 6 to 16 s each on 8 vCPUs (AMD EPYC).", "HSE06-D3(BJ) single point of a molecule in the DFT code, with a search for lower electronic states, 6 runs (2 to 3 atoms): 11 to 28 s each on 8 vCPUs (AMD EPYC, Intel Xeon).", "ωB97M-V single point of a molecule in the DFT code, with a search for lower electronic states, 6 runs (2 to 3 atoms): 30 to 73 s each on 8 vCPUs (AMD EPYC, Intel Xeon).", "rev-vdW-DF2 single points on 3 structures in the DFT code, with a search for lower electronic states, 2 runs (110 atoms): 241 to 255 s each on 16 vCPUs (AMD EPYC 9755).", "RPBE single points on 3 structures in the DFT code, with a search for lower electronic states, 2 runs (110 atoms): 111 to 175 s each on 16 vCPUs (AMD EPYC 9755, Intel Xeon 6975P-C).", "HSE06-D3(BJ) single points on 3 structures in the DFT code, with a search for lower electronic states, 2 runs (110 atoms): 43 to 44 s each on one H100.", "ωB97M-V single points on 3 structures in the DFT code, with a search for lower electronic states, 2 runs (110 atoms): 70 to 96 s each on one H100.", "r²SCAN+rVV10 force constants by finite differences in the DFT code, 6 runs (104 to 110 atoms): 651 to 1,409 s each on 16 vCPUs (AMD EPYC, Intel Xeon, Intel Xeon 6975P-C).", "r²SCAN+rVV10 force constants by finite differences in the DFT code, 6 runs (2 to 3 atoms): 27 to 89 s each on 8 vCPUs (AMD EPYC, Intel Xeon)."]}